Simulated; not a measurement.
{"formula": "BaMg2As2", "space_group": "P-3m1", "property": "point defect", "of": {"defect": "Ba on Mg's site"}, "method": {"name": "HSE06 supercell at one k-point, with the atoms held where r²SCAN+rVV10 left them after a search in PBEsol, and corrected for its size", "program": "VASP 6.6.1, with our DFT code for the band gap and the permittivities, and pydefect 0.10.1 for the correction", "known_error": "This sort of defect wasn't checked systematically, but donors' levels deeper than 0.1 eV were 0.3 eV from measured ones on average, and anion vacancies' 0.5 eV."}, "notes": ["Charges from +2 to −2 were calculated, in a supercell of 50 atoms whose images lie 10.9 Å apart. There, at one mean-value k-point, away from Γ, VASP relaxed 16 defect structures with PBEsol, and then, with r²SCAN+rVV10, the best at each charge that the defect held. A relaxation stops, often at its first step in the second functional, once it is predicted to gain under 4 meV more in the first or 8 meV in the second, and that gain is counted. One that runs out of steps may have up to 50 meV left. The size correction (after Kumagai and Oba) uses a static permittivity of 13.5 to 15.6 by axis.", "An electron that might trap itself beside it wasn't sought. Only the nearest neighbours are listed, so longer bonds may be left out.", "The remaining notes are on the crystal's structure and ground state.", "The gap in r²SCAN+rVV10 is typically 20 to 30% too narrow, by our tests."], "structure": {"cell": {"a": 4.47, "c": 7.724}, "sites": [["Ba", "1a", 0, 0, 0], ["Mg", "2d", "1/3", "2/3", 0.3772], ["As", "2d", "1/3", "2/3", 0.7265]], "relaxed_in": "r²SCAN+rVV10", "starting_structure": "a calculated one from the Materials Project"}, "values": {"host_band_gap_eV": 1.67, "stable_charges": [0], "transition_levels": []}, "ground_state": {"method": "r²SCAN+rVV10", "program": "our DFT code", "energy_above_hull_meV_per_atom": 0, "magnetic_order": "none"}, "notes_on_the_results": {"notes": ["VASP then ran HSE06 on two of the defect's structures and on the perfect cell, with the atoms held. Those are the states that were stable in r²SCAN or might become so, and the hybrid hasn't tested any other charge. The valence-band top is the perfect cell's highest level, moved by r²SCAN's step from its k-point to the true top, and the gap of 1.7 eV is HSE06's by our DFT code.", "The defect is neutral at every Fermi level, with no level found in the gap. No positive state was found to be stable in the gap (though the crossing (+1/0) lies only 0.15 eV inside the valence band). No negative state was found to be stable in the gap.", "Counting from the valence-band top, the study from r²SCAN+rVV10's energies, in the same gap, has no level in the gap.", "At a charge of 0, it has 4 As at 3.01 Å and 3 Mg at 3.43 Å, where Mg had 4 As at 2.70 Å and 3 Mg at 3.20 Å."]}, "run_times": {"this_property": ["Our DFT code, r²SCAN single point, 2 runs (5 atoms): 5 s (75 k-points) and 10 s (375 k-points) on 4 vCPUs (AMD EPYC).", "Our DFT code, r²SCAN single point with band energies, 4 runs (5 atoms): from 6 s (75 k-points, bands at 12 k-points) to 11 s (75 k-points, bands at 68 k-points) on 4 vCPUs (AMD EPYC), summing to 33 s.", "Our DFT code, HSE06 single point with band energies (5 atoms, 144 k-points, bands at 1 k-point): 24 s on 16 vCPUs (AMD EPYC).", "Our DFT code, r²SCAN DFPT Γ-point phonons, permittivity and Born charges with their ground state (5 atoms, 144 k-points, 320-point k-mesh for the density and further k-points of its own for the field's response): 25 s on 16 vCPUs (AMD EPYC).", "pydefect, finite-size charge corrections, 18 runs: 2 to 3 s each on 4 vCPUs, summing to 40 s.", "Its runs, timed or not, include those on the perfect crystal, and the semilocal search for the defect's structures."]}}